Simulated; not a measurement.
{"formula": "Lu(NH3)Br3", "space_group": "P-1", "property": "relaxed structure and formation energy", "method": {"name": "r²SCAN+rVV10", "program": "dft", "known_error": "On molecular and organic crystals with hydrogen in our tests, none with a Hubbard U, it put 14 formation energies 0.1 eV per atom below their measured enthalpies, and made volumes 5% too small, on average. Its competing phases and elements may have used any of our builds. Put on one zero, their energies agreed within 0.13 meV per atom in nine of ten, but about one magnetic run in fifty ended in another state."}, "notes": ["A learned potential took the relaxation's first steps, and DFT finished it. No distortion of lower symmetry was looked for, except any that an order of spins or orbitals brings, so the crystal may be unstable against one.", "The hull is built from a list of measured and predicted phases of these elements, in the same method. Most of those were relaxed by a learned potential and then loosely by DFT, which in a few left the potential's cell as it was.", "The formation energy leaves out zero-point energy, which matters with so much hydrogen, and in our tests those of compounds rich in N–H bonds lay 0.06 to 0.19 eV per atom below their measured enthalpies.", "A label such as Lu1 counts that element's sites, in the structure's order.", "Our list of phases has no other structure of this formula, so none was compared.", "The gap in r²SCAN+rVV10 is typically 20 to 30% too narrow, by our tests."], "structure": {"cell": {"a": 7.46, "b": 9.655, "c": 9.679, "alpha": 73.04, "beta": 78.03, "gamma": 77.95}, "sites": [["Lu", "2i", 0.0775, 0.1981, 0.4436], ["Lu", "2i", 0.4024, 0.3065, 0.0508], ["N", "2i", 0.2749, 0.2896, 0.5424], ["N", "2i", 0.3029, 0.7982, 0.0457], ["H", "2i", 0.196, 0.7734, 0.0112], ["H", "2i", 0.252, 0.2639, 0.6544], ["H", "2i", 0.2619, 0.4017, 0.5087], ["H", "2i", 0.2775, 0.7648, 0.1576], ["H", "2i", 0.2849, 0.9104, 0.0195], ["H", "2i", 0.4121, 0.2522, 0.5142], ["Br", "2i", 0.0854, 0.434, 0.2039], ["Br", "2i", 0.0976, 0.9554, 0.6774], ["Br", "2i", 0.2365, 0.673, 0.4304], ["Br", "2i", 0.2192, 0.1824, 0.9245], ["Br", "2i", 0.4078, 0.074, 0.2951], ["Br", "2i", 0.4069, 0.5537, 0.823]], "relaxed_in": "r²SCAN+rVV10", "before_relaxation": {"source": "a guess, made by putting other elements into another crystal's structure, and relaxing or resizing it with learned potentials", "space_group": "P-1", "cell": {"a": 7.733, "b": 9.88, "c": 9.979, "alpha": 72.88, "beta": 77, "gamma": 80.57}, "sites": [["Lu", "2i", 0.0731, 0.1994, 0.4426], ["Lu", "2i", 0.3943, 0.3061, 0.049], ["N", "2i", 0.266, 0.2955, 0.5361], ["N", "2i", 0.3182, 0.7937, 0.0423], ["H", "2i", 0.2178, 0.7639, 0.0104], ["H", "2i", 0.2467, 0.265, 0.645], ["H", "2i", 0.25, 0.4044, 0.5078], ["H", "2i", 0.2891, 0.7654, 0.1516], ["H", "2i", 0.3047, 0.9026, 0.0114], ["H", "2i", 0.3975, 0.2669, 0.5014], ["Br", "2i", 0.0841, 0.4213, 0.1992], ["Br", "2i", 0.1016, 0.9594, 0.666], ["Br", "2i", 0.2186, 0.6766, 0.4269], ["Br", "2i", 0.2332, 0.1784, 0.9199], ["Br", "2i", 0.3935, 0.0867, 0.2932], ["Br", "2i", 0.4167, 0.5516, 0.8305]]}}, "values": {"formation_energy_eV_per_atom": -1.287, "energy_above_hull_meV_per_atom": 0, "cohesive_energy_eV_per_atom": 3.89, "band_gap_eV": 4.52, "gap_is_direct": false, "least_direct_gap_eV": 4.53, "density_g_per_cm3": 4.45, "volume_Å3_per_atom": 20.13, "magnetic_order": "none", "dimensions_of_bonding": 1, "is_polar": false, "nearest_neighbours_Å": {"N–H": 1.02, "Lu–N": 2.34, "H–Br": 2.48, "Lu–Br": 2.65}, "neighbours": {"Lu1 and Lu2": "1 N at 2.34 Å and 5 Br at 2.65 to 2.81 Å [LuNBr₅ octahedron, angles 85 to 96°]", "N1 and N2": "3 H at 1.02 Å and 1 Lu at 2.34 Å", "H1": "1 N at 1.02 Å, facing 1 Br at 2.99 Å (N–H···Br 138°)", "H2, H3 and H5": "1 N at 1.02 Å, facing 1 Br at 2.48 to 2.49 Å (N–H···Br 171 to 179°)", "H4": "1 N at 1.02 Å, facing 1 Br at 2.50 Å (N–H···Br 176°)", "H6": "1 N at 1.02 Å, facing 1 Br at 3.05 Å (N–H···Br 132°)", "Br1, Br2, Br5 and Br6": "2 Lu at 2.74 to 2.81 Å (93 to 95° apart)", "Br3 and Br4": "2 H at 2.48 to 2.50 Å (bonded to other atoms) and 1 Lu at 2.65 Å"}, "lowest_mixture_of_other_formulas": [{"formula": "Lu(NH3)2Br3", "space_group": "P-1", "share_of_atoms": 0.75, "formation_energy_eV_per_atom": -1.025, "structure_is_by_analogy": true}, {"formula": "LuBr3", "space_group": "C2/m", "share_of_atoms": 0.25, "formation_energy_eV_per_atom": -2.062, "structure_is_by_analogy": true}], "energy_above_that_mixture_meV_per_atom": -3}, "notes_on_the_results": {"notes": ["Through its 1 N and 5 Br, each Lu shares edges with 2 Lu.", "The strongest bonds, judged by their lengths, form chains, and the shortest contact between those is H–Br at 2.48 Å. Between atoms other than H it is N–Br at 3.50 Å.", "The formation energy is relative to hcp Lu (ferromagnetic in r²SCAN+rVV10, unlike the real metal; the moments lower that metal by about 25 meV per Lu atom), N₂ molecules, H₂ molecules and solid Br₂.", "The relaxed crystal is itself among the listed phases, one built by analogy with a form of ScNH₃Br₃.", "No moments survive from a start with parallel spins.", "The band gap is indirect, from Γ to a point near k = (−0.02, 0.17, 0.19). At their nearest, the two edges' k-points lie 0.15 Å⁻¹ apart. The least direct gap lies at a point near k = (0, 0.17, 0.17). Here k is in the reciprocal axes of the conventional cell."]}, "run_times": {"relaxation_and_ground_state": ["The learned potential PET-MAD, first guess at the structure, which DFT may not use (32 atoms): 10 s on 4 vCPUs (AMD EPYC).", "r²SCAN+rVV10 single point (32 atoms, 12 k-points, spin-polarised): 15 s on 16 vCPUs (Intel Xeon).", "r²SCAN+rVV10 relaxation, 2 runs (32 atoms): 28 s (12 k-points, 9 steps) and 34 s (64 k-points, 2 steps) on 16 vCPUs (Intel Xeon).", "r²SCAN+rVV10 single point with band energies, 3 runs (32 atoms, 18 k-points): from 9 s (bands at 15 k-points) to 40 s (bands at 76 k-points) on 16 vCPUs (Intel Xeon), summing to 60 s.", "Together these used 37 vCPU-minutes."]}}